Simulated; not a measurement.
{"material": "Au(001) on Ni₂Si(100) (Co₂Si structure)", "family": "metal films on silicides and a germanide", "design": {"metal": "Au(001)", "substrate": "Ni2Si(100)"}, "interface": "Au(001) on Ni₂Si(100) (Co₂Si structure)", "metal_structure": "fcc", "model": "A clean film on a clean face, at 0 K. It is strained to a common cell with at least six of its atoms to a layer, and never to a smaller one or a multiple of that, even where the two lattices match, so it usually meets the face at many different sites. The work of adhesion is the work to part them, or twice the metal's surface energy if that is less. The contact angle follows from it by the Young–Dupré equation.", "method": "r²SCAN+rVV10 with PAW at 450 eV, in the DFT code. The learned potential PET-MAD searched for the face's reconstruction and the film's placing, and DFT relaxed the lowest that it found, with the ceramic's lower half held and the film's outer layers rigid. There is no dipole correction. The metal's surface energy is for the film's own strain, by r²SCAN+rVV10, with its own PAW datasets and a smooth cutoff centred on 420 eV. The crystal was strained in the plane as the film is, and its planes' spacing was relaxed. A slab of eight such planes, with one cell in the plane and so no room to reconstruct, was relaxed, and counted from that crystal. With no strain that method gives 1.38 J/m², against 1.39 at 450 eV in the DFT code. Each material's crystal, the ceramic's surface energy and an insulator's band edges were calculated once beforehand, and aren't among this design's timed runs. The crystals and edges are from the DFT code, and a surface energy whose method isn't given above is from the DFT code.", "check_against_measurements": {"summary": "No measurement of wetting was found for these crystals, so the values are unchecked. On insulating oxides and halides, the same method's changes were 0.73 J/m² off, against 0.84 for predicting none.", "properties": {}}, "caution": "Some of these results are doubtful; see the notes after them.", "work_of_adhesion_J_per_m2": 2.61, "work_to_part_J_per_m2": 2.66, "work_to_part_before_sides_relax_J_per_m2": 2.92, "work_to_part_by_PET_MAD_J_per_m2": 1.98, "given_back_as_sides_relax_J_per_m2": {"film": 0.19, "ceramic": 0.08}, "contact_angle_degrees": 0, "metal_surface_energy_J_per_m2": 1.3, "ceramic_surface_energy_mean_of_both_faces_J_per_m2": 2.29, "first_layer_above_highest_ceramic_atom_angstrom": 1.74, "first_layer_to_nearest_ceramic_atom": {"Au–Ni": {"least_angstrom": 2.46, "mean_angstrom": 2.58, "film_atoms": 13, "film_atoms_near_the_least": 13, "near_means_within_angstrom": 0.35}, "Au–Si": {"least_angstrom": 2.53, "mean_angstrom": 2.78, "film_atoms": 13, "film_atoms_near_the_least": 9, "near_means_within_angstrom": 0.35}}, "in_the_top_angstrom_of_a_cell_of_the_bare_face": "2 Ni and 2 Si", "area_angstrom2": 103.4, "film_principal_strains": [-0.0007, -0.0535], "angle_as_laid_between_film_shortest_in_plane_bond_and_face_shortest_repeat_degrees": 10.7, "k_mesh": [3, 3, 1], "crystals": ["Ni₂Si is indexed in Pnma, with a = 4.908 Å, b = 3.693 Å, c = 6.997 Å, as DFT relaxed it. It started from the Crystallography Open Database's entry 2310985, which PET-MAD relaxed first."], "structure_relaxed_by_PET_MAD": {"cell_angstrom": [[7.386, 6.997, 0.0], [-7.386, 6.997, 0.0], [0.0, 0.0, 28.407]], "elements": ["Ni", "Ni", "Ni", "Ni", "Ni", "Ni", "Ni", "Ni", "Si", "Si", "Si", "Si", "Si", "Si", "Si", "Si", "Ni", "Ni", "Ni", "Ni", "Ni", "Ni", "Ni", "Ni", "Ni", "Ni", "Ni", "Ni", "Ni", "Ni", "Ni", "Ni", "Si", "Si", "Si", "Si", "Si", "Si", "Si", "Si", "Ni", "Ni", "Ni", "Ni", "Ni", "Ni", "Ni", "Ni", "Ni", "Ni", "Ni", "Ni", "Ni", "Ni", "Ni", "Ni", "Si", "Si", "Si", "Si", "Si", "Si", "Si", "Si", "Ni", "Ni", "Ni", "Ni", "Ni", "Ni", "Ni", "Ni", "Ni", "Ni", "Ni", "Ni", "Ni", "Ni", "Ni", "Ni", "Si", "Si", "Si", "Si", "Si", "Si", "Si", "Si", "Ni", "Ni", "Ni", "Ni", "Ni", "Ni", "Ni", "Ni", "Au", "Au", "Au", "Au", "Au", "Au", "Au", "Au", "Au", "Au", "Au", "Au", "Au", "Au", "Au", "Au", "Au", "Au", "Au", "Au", "Au", "Au", "Au", "Au", "Au", "Au", "Au", "Au", "Au", "Au", "Au", "Au", "Au", "Au", "Au", "Au", "Au", "Au", "Au", "Au", "Au", "Au", "Au", "Au", "Au", "Au", "Au", "Au", "Au", "Au", "Au", "Au"], "positions_angstrom": [[-2.773, 9.152, 5.5], [0.921, 2.156, 5.5], [0.921, 9.152, 5.5], [4.614, 9.152, 5.5], [4.614, 6.636, 6.156], [0.921, 6.636, 6.156], [-6.466, 6.636, 6.156], [-2.772, 6.636, 6.156], [-2.772, 11.343, 6.143], [0.921, 4.346, 6.143], [0.921, 11.343, 6.143], [-2.772, 4.346, 6.143], [-0.926, 7.923, 6.118], [-4.619, 7.923, 6.118], [2.767, 7.923, 6.118], [-0.926, 0.926, 6.118], [-0.926, 10.128, 6.807], [2.768, 3.131, 6.807], [2.768, 10.128, 6.807], [-0.926, 3.131, 6.807], [-0.926, 12.535, 7.31], [2.768, 5.539, 7.31], [-4.619, 5.539, 7.31], [-0.926, 5.539, 7.31], [-2.772, 8.48, 7.817], [0.922, 1.484, 7.817], [0.922, 8.48, 7.817], [4.615, 8.48, 7.817], [-2.771, 10.957, 8.434], [0.922, 3.96, 8.434], [0.922, 10.957, 8.434], [-2.771, 3.96, 8.434], [4.614, 6.26, 8.528], [0.921, 6.26, 8.528], [-6.465, 6.26, 8.528], [-2.772, 6.26, 8.528], [-0.924, 9.693, 9.004], [2.769, 2.696, 9.004], [2.769, 9.693, 9.004], [-0.924, 2.696, 9.004], [-0.925, 7.434, 9.233], [-4.618, 7.434, 9.233], [2.768, 7.434, 9.233], [6.461, 7.434, 9.233], [-0.923, 11.942, 9.813], [2.77, 4.945, 9.813], [-4.616, 4.945, 9.813], [-0.923, 4.945, 9.813], [-2.778, 8.982, 10.266], [0.915, 2.001, 10.276], [0.924, 8.986, 10.271], [4.627, 9.017, 10.264], [4.621, 6.536, 10.821], [0.926, 6.522, 10.817], [-6.459, 6.527, 10.82], [-2.773, 6.526, 10.81], [-2.779, 11.244, 10.986], [0.923, 4.248, 11.023], [0.923, 11.251, 10.996], [-2.753, 4.263, 11.065], [-0.932, 7.707, 11.544], [-4.624, 7.694, 11.55], [2.782, 7.718, 11.54], [6.478, 7.721, 11.532], [-0.938, 10.0, 11.629], [2.77, 2.986, 11.671], [2.777, 10.017, 11.642], [-0.913, 3.014, 11.725], [-0.926, 12.5, 12.25], [2.775, 5.486, 12.238], [-4.595, 5.491, 12.272], [-0.932, 5.51, 12.254], [-2.788, 8.359, 12.765], [0.92, 1.408, 12.784], [0.918, 8.337, 12.76], [4.646, 8.432, 12.735], [-2.782, 10.813, 13.212], [0.978, 3.856, 13.258], [0.888, 10.786, 13.188], [-2.754, 3.851, 13.314], [4.654, 6.033, 13.773], [0.963, 6.087, 13.829], [0.87, 13.024, 13.825], [-2.799, 6.034, 13.993], [-0.977, 9.558, 13.914], [2.772, 2.592, 14.01], [2.824, 9.585, 13.916], [-0.845, 2.612, 14.07], [-0.943, 7.321, 14.114], [-4.652, 7.282, 14.06], [2.839, 7.354, 14.012], [6.45, 7.344, 14.069], [-0.944, 11.744, 14.602], [2.851, 4.859, 14.606], [-4.764, 4.748, 14.611], [-0.856, 4.856, 14.565], [11.937, 14.398, 16.059], [6.59, 10.448, 16.615], [3.837, 10.105, 16.297], [9.027, 13.823, 16.281], [6.291, 13.36, 16.616], [3.552, 12.974, 16.553], [0.717, 12.208, 16.475], [8.439, 16.521, 15.707], [5.727, 16.063, 16.291], [2.858, 15.595, 16.326], [7.422, 7.861, 16.42], [4.77, 18.668, 16.502], [9.302, 11.096, 16.769], [6.162, 6.3, 18.563], [8.312, 9.459, 18.759], [5.427, 8.916, 18.652], [10.692, 12.814, 18.692], [7.793, 12.257, 18.773], [4.952, 11.666, 18.692], [2.15, 11.111, 18.663], [10.084, 15.452, 18.396], [7.368, 14.999, 18.636], [4.524, 14.443, 18.702], [1.657, 13.834, 18.655], [6.715, 17.635, 18.565], [3.862, 17.073, 18.682], [11.798, 14.377, 20.856], [6.684, 10.61, 20.856], [3.843, 10.071, 20.856], [8.957, 13.839, 20.856], [6.116, 13.301, 20.856], [3.275, 12.762, 20.856], [0.434, 12.224, 20.856], [8.388, 16.53, 20.856], [5.548, 15.992, 20.856], [2.707, 15.453, 20.856], [7.252, 7.919, 20.856], [4.979, 18.683, 20.856], [9.525, 11.148, 20.856], [6.116, 6.304, 22.907], [8.388, 9.533, 22.907], [5.548, 8.995, 22.907], [10.661, 12.762, 22.907], [7.82, 12.224, 22.907], [4.979, 11.686, 22.907], [2.138, 11.148, 22.907], [10.093, 15.453, 22.907], [7.252, 14.915, 22.907], [4.411, 14.377, 22.907], [1.57, 13.839, 22.907], [6.684, 17.606, 22.907], [3.843, 17.068, 22.907]]}, "structure_relaxed_by_DFT": {"cell_angstrom": [[7.386, 6.997, 0.0], [-7.386, 6.997, 0.0], [0.0, 0.0, 28.407]], "elements": ["Ni", "Ni", "Ni", "Ni", "Ni", "Ni", "Ni", "Ni", "Si", "Si", "Si", "Si", "Si", "Si", "Si", "Si", "Ni", "Ni", "Ni", "Ni", "Ni", "Ni", "Ni", "Ni", "Ni", "Ni", "Ni", "Ni", "Ni", "Ni", "Ni", "Ni", "Si", "Si", "Si", "Si", "Si", "Si", "Si", "Si", "Ni", "Ni", "Ni", "Ni", "Ni", "Ni", "Ni", "Ni", "Ni", "Ni", "Ni", "Ni", "Ni", "Ni", "Ni", "Ni", "Si", "Si", "Si", "Si", "Si", "Si", "Si", "Si", "Ni", "Ni", "Ni", "Ni", "Ni", "Ni", "Ni", "Ni", "Ni", "Ni", "Ni", "Ni", "Ni", "Ni", "Ni", "Ni", "Si", "Si", "Si", "Si", "Si", "Si", "Si", "Si", "Ni", "Ni", "Ni", "Ni", "Ni", "Ni", "Ni", "Ni", "Au", "Au", "Au", "Au", "Au", "Au", "Au", "Au", "Au", "Au", "Au", "Au", "Au", "Au", "Au", "Au", "Au", "Au", "Au", "Au", "Au", "Au", "Au", "Au", "Au", "Au", "Au", "Au", "Au", "Au", "Au", "Au", "Au", "Au", "Au", "Au", "Au", "Au", "Au", "Au", "Au", "Au", "Au", "Au", "Au", "Au", "Au", "Au", "Au", "Au", "Au", "Au"], "positions_angstrom": [[-2.773, 9.152, 5.5], [0.921, 2.156, 5.5], [0.921, 9.152, 5.5], [4.614, 9.152, 5.5], [4.614, 6.636, 6.156], [0.921, 6.636, 6.156], [-6.466, 6.636, 6.156], [-2.772, 6.636, 6.156], [-2.772, 11.343, 6.143], [0.921, 4.346, 6.143], [0.921, 11.343, 6.143], [-2.772, 4.346, 6.143], [-0.926, 7.923, 6.118], [-4.619, 7.923, 6.118], [2.767, 7.923, 6.118], [-0.926, 0.926, 6.118], [-0.926, 10.128, 6.807], [2.768, 3.131, 6.807], [2.768, 10.128, 6.807], [-0.926, 3.131, 6.807], [-0.926, 12.535, 7.31], [2.768, 5.539, 7.31], [-4.619, 5.539, 7.31], [-0.926, 5.539, 7.31], [-2.772, 8.48, 7.817], [0.922, 1.484, 7.817], [0.922, 8.48, 7.817], [4.615, 8.48, 7.817], [-2.771, 10.957, 8.434], [0.922, 3.96, 8.434], [0.922, 10.957, 8.434], [-2.771, 3.96, 8.434], [4.614, 6.26, 8.528], [0.921, 6.26, 8.528], [-6.465, 6.26, 8.528], [-2.772, 6.26, 8.528], [-0.924, 9.693, 9.004], [2.769, 2.696, 9.004], [2.769, 9.693, 9.004], [-0.924, 2.696, 9.004], [-0.925, 7.434, 9.233], [-4.618, 7.434, 9.233], [2.768, 7.434, 9.233], [6.461, 7.434, 9.233], [-0.923, 11.942, 9.813], [2.77, 4.945, 9.813], [-4.616, 4.945, 9.813], [-0.923, 4.945, 9.813], [-2.778, 9.042, 10.28], [0.92, 2.055, 10.286], [0.924, 9.046, 10.282], [4.629, 9.067, 10.272], [4.621, 6.568, 10.8], [0.927, 6.557, 10.804], [-6.463, 6.56, 10.807], [-2.775, 6.558, 10.795], [-2.778, 11.298, 11.028], [0.926, 4.302, 11.038], [0.92, 11.302, 11.028], [-2.758, 4.312, 11.061], [-0.934, 7.765, 11.496], [-4.621, 7.751, 11.514], [2.78, 7.768, 11.508], [6.474, 7.768, 11.502], [-0.939, 10.046, 11.628], [2.77, 3.04, 11.661], [2.777, 10.065, 11.628], [-0.911, 3.067, 11.686], [-0.937, 12.56, 12.238], [2.784, 5.563, 12.232], [-4.604, 5.564, 12.254], [-0.925, 5.6, 12.254], [-2.775, 8.35, 12.768], [0.924, 1.404, 12.767], [0.914, 8.349, 12.745], [4.638, 8.434, 12.717], [-2.796, 10.839, 13.223], [0.964, 3.875, 13.233], [0.888, 10.818, 13.189], [-2.74, 3.889, 13.264], [4.641, 6.068, 13.768], [0.963, 6.107, 13.769], [0.873, 13.057, 13.798], [-2.782, 6.068, 13.926], [-1.003, 9.611, 13.896], [2.756, 2.617, 13.977], [2.85, 9.615, 13.863], [-0.869, 2.641, 13.987], [-0.921, 7.369, 14.16], [-4.65, 7.309, 14.067], [2.83, 7.386, 14.034], [6.444, 7.381, 14.05], [-0.949, 11.801, 14.568], [2.815, 4.873, 14.566], [-4.722, 4.765, 14.552], [-0.852, 4.874, 14.528], [11.959, 14.369, 16.07], [6.475, 10.282, 16.44], [3.678, 10.069, 16.279], [9.028, 13.797, 16.264], [6.295, 13.281, 16.587], [3.561, 12.987, 16.484], [0.777, 12.047, 16.408], [8.354, 16.389, 15.533], [5.674, 15.986, 16.283], [2.825, 15.601, 16.298], [7.464, 7.712, 16.382], [4.703, 18.585, 16.39], [9.17, 11.062, 16.644], [6.128, 6.252, 18.443], [8.282, 9.423, 18.636], [5.433, 8.872, 18.554], [10.657, 12.775, 18.556], [7.773, 12.218, 18.687], [4.956, 11.617, 18.554], [2.15, 11.074, 18.609], [10.084, 15.416, 18.351], [7.362, 14.985, 18.526], [4.519, 14.425, 18.62], [1.662, 13.793, 18.561], [6.683, 17.613, 18.447], [3.805, 17.057, 18.583], [11.788, 14.364, 20.71], [6.674, 10.597, 20.71], [3.833, 10.058, 20.71], [8.947, 13.826, 20.71], [6.106, 13.288, 20.71], [3.265, 12.75, 20.71], [0.424, 12.211, 20.71], [8.379, 16.517, 20.71], [5.538, 15.979, 20.71], [2.697, 15.44, 20.71], [7.242, 7.906, 20.71], [4.97, 18.67, 20.71], [9.515, 11.135, 20.71], [6.106, 6.291, 22.76], [8.379, 9.52, 22.76], [5.538, 8.982, 22.76], [10.651, 12.75, 22.76], [7.81, 12.211, 22.76], [4.97, 11.673, 22.76], [2.129, 11.135, 22.76], [10.083, 15.44, 22.76], [7.242, 14.902, 22.76], [4.401, 14.364, 22.76], [1.56, 13.826, 22.76], [6.674, 17.593, 22.76], [3.833, 17.055, 22.76]]}, "work_of_adhesion_is_capped": "The calculated work to part is larger than the metal's own work of cohesion, so the work of adhesion is the latter. The work to part is the interface's, and a margin of under about 0.1 J/m² doesn't settle which would break first.", "notes_on_the_results": {"warnings": ["To fit the cell, the film's area is reduced by over 5%. The metal's surface energy is that strained film's. The comparison with measurements used unstrained ones, so it doesn't test this one.", "The work to part, the contact angle and any cap on the work of adhesion are the strained film's too. A thick film or a drop would shed the strain, and its values would need a less strained cell."]}, "run_times": ["search of a film's placings with PET-MAD (148 atoms): 166 s on 16 vCPUs (AMD EPYC).", "r²SCAN+rVV10 relaxation of a slab, 5 runs (52 to 148 atoms): 92 to 824 s each on 16 vCPUs (AMD EPYC, Intel Xeon).", "r²SCAN+rVV10 relaxation of a metal's crystal and slab, 2 runs (8 atoms): 19 to 34 s each on 16 vCPUs (AMD EPYC, Intel Xeon)."]}